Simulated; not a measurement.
{"formula": "MgCdSe2", "space_group": "P-4m2", "property": "point defect", "of": {"defect": "In on Cd's site"}, "method": {"name": "HSE06 supercell at one k-point, with the atoms held where r²SCAN+rVV10 left them after a search in PBEsol, and corrected for its size", "program": "VASP 6.6.1, with our DFT code for the band gap and the permittivities, and pydefect 0.10.1 for the correction", "known_error": "Twenty donors' levels were 0.13 eV from measured ones on average, but the eight deeper than 0.1 eV were 0.3 off and the worst 1.2."}, "notes": ["Charges from +1 to −1 were calculated, in a supercell of 48 atoms whose images lie 11.3 Å apart. There, at one k-point, VASP relaxed seven defect structures with PBEsol, and then, with r²SCAN+rVV10, the best at each charge that the defect held. A relaxation stops, often at its first step in the second functional, once it is predicted to gain under 4 meV more in the first or 8 meV in the second, and that gain is counted. One that runs out of steps may have up to 50 meV left. The size correction (after Kumagai and Oba) uses a static permittivity of 7.9 to 8.1 by axis.", "A DX centre isn't ruled out, since the search has missed that deep state of charge −1 in other such donors. Only the nearest neighbours are listed, so longer bonds may be left out.", "The remaining notes are on the crystal's structure and ground state.", "The gap in r²SCAN+rVV10 is typically 20 to 30% too narrow, by our tests."], "caution": "Some of these results are doubtful; see the notes after them.", "values": {"host_band_gap_eV": 2.49, "stable_charges": [1, 0], "further_charges_may_be_stable": true, "transition_levels": [{"charges": "+1/0", "above_valence_band_eV": 2.46, "below_conduction_band_eV": 0.04, "kind": "shallow donor"}]}, "structure": {"cell": {"a": 4.259, "c": 5.991}, "sites": [["Mg", "1a", 0, 0, 0], ["Cd", "1c", 0.5, 0.5, 0.5], ["Se", "2g", 0, 0.5, 0.2388]], "relaxed_in": "r²SCAN+rVV10", "starting_structure": "a calculated one, made by putting other elements into a structure from the Materials Project or the Crystallography Open Database and relaxing it with the learned potential PET-OMat"}, "ground_state": {"method": "r²SCAN+rVV10", "program": "our DFT code", "energy_above_hull_meV_per_atom": 14, "magnetic_order": "none"}, "notes_on_the_results": {"notes": ["VASP then ran HSE06 on three of the defect's structures and on the perfect cell, with the atoms held. Those are the states that were stable in r²SCAN or might become so, and the hybrid hasn't tested any other charge. The valence-band top is the perfect cell's highest level, moved by r²SCAN's step from its k-point to the true top, and the gap of 2.5 eV is HSE06's by our DFT code.", "As the Fermi level rises through the gap, the defect's charge goes from +1 to 0. (+1/0) is shallow: no deeper state of its electron was found, and a hydrogen-like model with a calculated band mass of 0.18 free-electron masses binds it by roughly 0.037 eV. No negative state was found to be stable in the gap (but no starting structure put a second electron into the first one's distortion).", "Counting from the valence-band top, the study from r²SCAN+rVV10's energies, in the same gap, has (+1/0) at 2.26 eV. Not all of that study's levels are settled.", "At a charge of +1, it has 4 Se at 2.59 Å, where Cd had 4 Se at 2.64 Å.", "A shallow level's depth isn't the hybrid's own, since the model takes its mass and permittivity from the study in r²SCAN. HSE06 often makes so wide a gap too narrow, by a few tenths of an eV or, in the widest, by over 2 eV, so levels may lie further from one edge or both than is given, and one just inside the true gap may be missed."]}, "run_times": {"this_property": ["Our DFT code, r²SCAN single point, 2 runs (4 atoms): 3 s (96 k-points) and 7 s (360 k-points) on 4 vCPUs (Intel Xeon).", "Our DFT code, r²SCAN single point with band energies, 3 runs (4 atoms): from 4 s (96 k-points, bands at 3 k-points) to 7 s (96 k-points, bands at 78 k-points) on 4 vCPUs (Intel Xeon), summing to 16 s.", "Our DFT code, HSE06 single point (4 atoms, 108 k-points): 14 s on 16 vCPUs (Intel Xeon).", "Our DFT code, r²SCAN DFPT Γ-point phonons, permittivity and Born charges with their ground state (4 atoms, 150 k-points, 600-point k-mesh for the field's response in a reduced basis): 3.1 min on 4 vCPUs (Intel Xeon).", "pydefect, finite-size charge corrections, 11 runs: 2 s each on 4 vCPUs, summing to 22 s.", "Its runs, timed or not, include those on the perfect crystal, and the semilocal search for the defect's structures."]}}